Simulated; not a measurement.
{"formula": "C3H8N4O2S", "space_group": "P2_1/c", "property": "electric field gradients and quadrupole couplings", "method": {"name": "r²SCAN+rVV10", "program": "dft", "known_error": "In our tests on 74 crystals, 83 quadrupole couplings of various elements lay typically 10% from the measured ones, and within 25% four times in five, though small ones can be far off."}, "notes": ["The gradients are for atoms at rest. Vzz is the tensor's principal value of largest size. A coupling is the size of eQVzz/h, for the isotope's tabulated quadrupole moment Q (Stone, IAEA, INDC(NDS)-0833, 2021). A site's number counts its element's sites in the structure's order.", "Our tests had no ²H, and no ¹⁴N in a molecule. Where water or a CH₃, NH₃ or NH₄ group turns, a measured coupling is an average, and can be far smaller.", "The remaining notes are on the crystal's structure and ground state.", "In a crystal of molecules, the gap in r²SCAN+rVV10 was typically 35 to 45% narrower than by G₀W₀ in our tests."], "caution": "Some of these results are doubtful; see the notes after them.", "structure": {"cell": {"a": 12.775, "b": 5.393, "c": 11.325, "beta": 115.89}, "sites": [["C", "4e", 0.0868, 0.2327, 0.0482], ["C", "4e", 0.2264, 0.6688, 0.2996], ["C", "4e", 0.3532, 0.1917, 0.9113], ["H", "4e", 0.041, 0.1452, 0.4623], ["H", "4e", 0.0882, 0.7381, 0.3433], ["H", "4e", 0.1061, 0.5534, 0.7348], ["H", "4e", 0.2147, 0.0629, 0.9357], ["H", "4e", 0.2512, 0.6052, 0.6715], ["H", "4e", 0.3108, 0.1677, 0.5514], ["H", "4e", 0.3547, 0.6474, 0.2438], ["H", "4e", 0.4285, 0.0232, 0.5401], ["O", "4e", 0.0436, 0.2037, 0.1271], ["O", "4e", 0.1802, 0.1338, 0.0587], ["N", "4e", 0.1346, 0.7081, 0.7938], ["N", "4e", 0.2616, 0.0305, 0.8818], ["N", "4e", 0.2802, 0.7386, 0.229], ["N", "4e", 0.3615, 0.1463, 0.5035], ["S", "4e", 0.4451, 0.1949, 0.8408]], "relaxed_in": "r²SCAN+rVV10", "starting_structure": "a measured one from the Crystallography Open Database"}, "values": {"sites": {"C1": {"Vzz_1e21_V_per_m2": 4.18, "asymmetry": 0.42}, "C2": {"Vzz_1e21_V_per_m2": 2.45, "asymmetry": 0.58}, "C3": {"Vzz_1e21_V_per_m2": 2.69, "asymmetry": 0.81}, "H1": {"Vzz_1e21_V_per_m2": 2.46, "asymmetry": 0.05, "isotope": "2H", "quadrupole_coupling_size_MHz": 0.17, "highest_NQR_line_MHz": 0.13}, "H2": {"Vzz_1e21_V_per_m2": 3.12, "asymmetry": 0.18, "isotope": "2H", "quadrupole_coupling_size_MHz": 0.215, "highest_NQR_line_MHz": 0.171}, "H3": {"Vzz_1e21_V_per_m2": 2.67, "asymmetry": 0.22, "isotope": "2H", "quadrupole_coupling_size_MHz": 0.185, "highest_NQR_line_MHz": 0.149}, "H4": {"Vzz_1e21_V_per_m2": 2.33, "asymmetry": 0.3, "isotope": "2H", "quadrupole_coupling_size_MHz": 0.161, "highest_NQR_line_MHz": 0.133}, "H5": {"Vzz_1e21_V_per_m2": 2.68, "asymmetry": 0.22, "isotope": "2H", "quadrupole_coupling_size_MHz": 0.185, "highest_NQR_line_MHz": 0.149}, "H6": {"Vzz_1e21_V_per_m2": 3.27, "asymmetry": 0.19, "isotope": "2H", "quadrupole_coupling_size_MHz": 0.226, "highest_NQR_line_MHz": 0.18}, "H7": {"Vzz_1e21_V_per_m2": 3.21, "asymmetry": 0.18, "isotope": "2H", "quadrupole_coupling_size_MHz": 0.222, "highest_NQR_line_MHz": 0.176}, "H8": {"Vzz_1e21_V_per_m2": 3.23, "asymmetry": 0.18, "isotope": "2H", "quadrupole_coupling_size_MHz": 0.223, "highest_NQR_line_MHz": 0.177}, "O1": {"Vzz_1e21_V_per_m2": -12.7, "asymmetry": 0.4, "isotope": "17O", "quadrupole_coupling_size_MHz": 7.85, "highest_NQR_line_MHz": 2.28}, "O2": {"Vzz_1e21_V_per_m2": -11.7, "asymmetry": 0.64, "isotope": "17O", "quadrupole_coupling_size_MHz": 7.27, "highest_NQR_line_MHz": 2.04}, "N1": {"Vzz_1e21_V_per_m2": -6.91, "asymmetry": 0.54, "Vzz_axis": "at 89° to the line to its nearest atom, an H", "isotope": "14N", "quadrupole_coupling_size_MHz": 3.42, "highest_NQR_line_MHz": 3.02}, "N2": {"Vzz_1e21_V_per_m2": -7.37, "asymmetry": 0.61, "Vzz_axis": "at 88° to the line to its nearest atom, an H", "isotope": "14N", "quadrupole_coupling_size_MHz": 3.64, "highest_NQR_line_MHz": 3.29}, "N3": {"Vzz_1e21_V_per_m2": -6.39, "asymmetry": 0.56, "Vzz_axis": "at 89° to the line to its nearest atom, an H", "isotope": "14N", "quadrupole_coupling_size_MHz": 3.16, "highest_NQR_line_MHz": 2.81}, "N4": {"Vzz_1e21_V_per_m2": -6.66, "asymmetry": 0.41, "Vzz_axis": "at 86° to the line to its nearest atom, an H", "isotope": "14N", "quadrupole_coupling_size_MHz": 3.29, "highest_NQR_line_MHz": 2.81}, "S": {"Vzz_1e21_V_per_m2": 21.1, "asymmetry": 0.55, "isotope": "33S", "quadrupole_coupling_size_MHz": 35.5, "highest_NQR_line_MHz": 18.6}}}, "ground_state": {"method": "r²SCAN+rVV10", "program": "dft", "energy_above_hull_meV_per_atom": 76, "magnetic_order": "none"}, "notes_on_the_results": {"notes": ["By Löwdin's projections, N1's p orbital along the axis of Vzz holds 1.64 electrons, and the two across it 1.30 each on average; N2's p orbital along the axis of Vzz holds 1.59 electrons, and the two across it 1.24 each on average; N4's p orbital along the axis of Vzz holds 1.61 electrons, and the two across it 1.29 each on average. These counts move charge from anions to cations, so they compare only between sites with like neighbours, and to about 0.03 electron. In our tests such counts followed large changes of a gradient, but not always those of about 10%.", "Where the asymmetry is near 1, Vzz's sign and axis say little."]}, "run_times": {"this_property": ["r²SCAN+rVV10 single point with electric field gradients (72 atoms, 60 k-points): 14 s on 16 vCPUs (AMD EPYC).", "r²SCAN+rVV10 single point (72 atoms, 60 k-points): 41 s on 16 vCPUs (Intel Xeon).", "Together these used 15 vCPU-minutes."]}}